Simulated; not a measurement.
{"formula": "Li4Ca2MgSi2N6", "space_group": "C2/m", "property": "point defect", "of": {"defect": "N vacancy", "site": ["N", "8j", 0.1776, 0.1442, 0.2521]}, "method": {"name": "r²SCAN supercell at one k-point, searched from several starting structures in PBEsol, corrected for its size, and set against HSE06's band edges", "program": "VASP 6.6.1, with our DFT code for the band edges and the permittivity, and pydefect 0.10.1 for the correction", "known_error": "Seven anion vacancies' levels were 0.6 eV from measured ones on average; formation energies were 0.5 eV off for Schottky and Frenkel pairs, nearly all in halides, and a like calculation of neutral oxygen vacancies was 0.8 eV off."}, "notes": ["The remaining notes are on the crystal's structure and ground state.", "The gap in r²SCAN is typically 20 to 30% too narrow, by our tests."], "caution": "Some of these results are doubtful; see the notes after them.", "values": {"host_band_gap_eV": 4.59, "stable_charges": [3, 2, 1, 0, -1, -3], "further_charges_may_be_stable": true, "transition_levels": [{"charges": "+3/+2", "above_valence_band_eV": 0.45, "below_conduction_band_eV": 4.14}, {"charges": "+2/+1", "above_valence_band_eV": 1.0, "below_conduction_band_eV": 3.59}, {"charges": "+1/0", "above_valence_band_eV": 3.62, "below_conduction_band_eV": 0.97}, {"charges": "0/-1", "above_valence_band_eV": 3.87, "below_conduction_band_eV": 0.72}, {"charges": "-1/-3", "above_valence_band_eV": 4.08, "below_conduction_band_eV": 0.51}], "formation_energy_with_fermi_level_at_valence_band_top_eV": {"+3": -2.25, "+2": -1.8, "+1": -0.81, "0": 2.82, "-1": 6.68, "-2": 10.87, "-3": 14.84}, "formation_energy_with_fermi_level_in_mid_gap_eV": 1.49, "growth_for_these_energies": {"favours_the_defect": "most", "chemical_potentials_from_elements_at_0_K_eV": {"N": -2.32}, "in_equilibrium_with": ["solid Li₄Ca₃Si₂N₆ from the Materials Project", "solid LiMg₂ from the Materials Project", "solid CaMgSi from the Materials Project", "solid Li₁₄MgSi₄ from the Materials Project"]}, "opposite_growth": {"chemical_potentials_from_elements_at_0_K_eV": {"N": -1.03}, "in_equilibrium_with": ["N₂ gas at 1000 K and 1 bar"], "adds_to_formation_energy_eV": 1.29}, "unpaired_electrons": {"+3": 0, "+2": 1, "+1": 0, "0": 1, "-1": 0, "-3": 0}, "capture_of_a_carrier": {"charge_before": 2, "captures": "electron", "zero_phonon_line_eV": 3.59, "relaxation_energy_eV": 0.96, "mean_phonon_energy_meV": 64, "huang_rhys_factor": 15.0, "classical_barrier_to_nonradiative_capture_eV": 1.79, "emission_peak_if_radiative_eV": 2.63, "emission_width_at_300_K_eV": 0.64}}, "structure": {"cell": {"a": 5.876, "b": 9.774, "c": 5.597, "beta": 94.88}, "sites": [["Li", "8j", 0.1611, 0.1711, 0.6244], ["Ca", "4g", 0, 0.3221, 0], ["Mg", "2a", 0, 0, 0], ["Si", "4i", 0.3213, 0, 0.3674], ["N", "4i", 0.378, 0, 0.6873], ["N", "8j", 0.1776, 0.1442, 0.2521]], "relaxed_in": "r²SCAN", "starting_structure": "a calculated one from the Materials Project"}, "ground_state": {"method": "r²SCAN", "program": "our DFT code", "energy_above_hull_meV_per_atom": 0, "magnetic_order": "none"}, "notes_on_the_results": {"notes": ["Charges from +3 to −3 were calculated, in a supercell of 90 atoms whose images lie 9.8 Å apart. There, at one mean-value k-point, away from Γ, VASP relaxed 19 defect structures with PBEsol, and then, with r²SCAN, the best at each charge that the defect held. A relaxation stops, often at its first step in the second functional, once it is predicted to gain under 4 meV more in the first or 8 meV in the second, and that gain is counted. One that runs out of steps may have up to 50 meV left. The size correction (after Kumagai and Oba) uses a static permittivity of 10 to 31 by axis. Of two sites it is on the one that is lowest at a charge of +3, by 0.12 eV in PBEsol. Its other charges were started only there, and on another site its levels may differ.", "Aligned by the mean electrostatic potential, HSE06's valence-band top lies 0.61 eV below r²SCAN's, and its conduction-band bottom 0.18 eV above r²SCAN's, whose gap is 3.80 eV with the supercell's settings. Unless it is said below, a deep level stays put while those edges move, so its depth changes by that edge's shift.", "The level (−1/−3) takes more than one electron at once (negative U), and there the charge −2 lies 0.11 eV higher.", "At a charge of +3, its nearest Si (at first 1.74 Å away) moves about 0.4 Å outwards, and its nearest Li (at first 2.11 Å away) moves about 0.2 Å outwards. At a charge of +2, with one unpaired electron and 61% of the atoms' spin on three N and one Si, its nearest Si (at first 1.74 Å away) moves about 0.2 Å outwards, and its nearest Li (at first 2.11 Å away) moves about 0.1 Å outwards. At a charge of +1, its nearest Si (at first 1.74 Å away) moves by under 0.05 Å on average, and its nearest Li (at first 2.11 Å away) moves about 0.1 Å outwards. At a charge of 0, with one unpaired electron and 52% of the atoms' spin on two Ca, one Mg and one Li, its nearest Si (at first 1.74 Å away) moves about 0.15 Å inwards, and its nearest Li (at first 2.11 Å away) moves about 0.1 Å outwards. At a charge of −1, its nearest Si (at first 1.74 Å away) moves about 0.45 Å inwards, and its nearest Li (at first 2.11 Å away) moves about 0.3 Å outwards.", "At a charge of +2 the defect can capture an electron from the conduction-band bottom, which frees 3.59 eV. The atoms then move, by 2.2 amu^½ Å in mass-weighted distance, and give 0.96 eV to phonons, so the emission peaks at 2.63 eV. Of that relaxation, 0.34 eV is the correction for the cell's size, mostly for the ions' polarisation beyond it. The motion and its forces are only those within the cell. By the forces that set off that motion, the phonons' mean energy is 64 meV, and so the Huang–Rhys factor is 15. That makes the band 0.59 eV wide at half its height in the cold, and 0.64 eV at 300 K. The two states' parabolas cross 1.8 eV up, which is the classical barrier to capture without light. Any error in HSE06's gap passes into these energies. Stiff modes rule the phonons' mean energy, so the Huang–Rhys factor is a lower bound. In our tests in GaN, this method's emission peaks were 0.15 to 0.9 eV too low.", "A separate search, for the crystal's doping limits, found this defect lower, with a formation energy at the valence-band top of 6.28 eV at a charge of −1 and 19.24 eV at −4, though perhaps on another site. So a stable charge or a level may be missing or wrong here.", "N₂ is taken as no richer than at 1000 K and 1 bar, and all else is at 0 K. With the Fermi level less than 0.90 eV above the valence-band top its energy is below zero, so it would form until it had pushed the Fermi level back.", "The level (+3/+2) lies inside r²SCAN's own valence band, and would leave the gap if it moved with that edge to HSE06's. By this method, the last hole at a charge of +3 is bound hardly more deeply, if at all, than one that traps itself in the perfect crystal, which gains 0.39 eV with its self-interaction avoided. So it may belong or pass to the host, and that charge may not be stable. Its structure at a charge of −3 isn't described here, and may differ by bonds that are broken or made. HSE06 often makes so wide a gap too narrow, by a few tenths of an eV or, in the widest, by over 2 eV, so levels may lie further from one edge or both than is given, and one just inside the true gap may be missed. The edges' error also passes into the formation energies of charged states, and of those with a shallow or localised carrier."]}, "run_times": {"this_property": ["Our DFT code, r²SCAN single point (15 atoms, 60 k-points): 8 s on 4 vCPUs (AMD EPYC).", "Our DFT code, HSE06 single point with band energies (15 atoms, 36 k-points, bands at 5 k-points): 34 s on 16 vCPUs (AMD EPYC).", "Our DFT code, r²SCAN single point with band energies (15 atoms, 126 k-points, bands at 4 k-points): 12 s on 4 vCPUs (AMD EPYC).", "Our DFT code, r²SCAN DFPT Γ-point phonons, permittivity and Born charges with their ground state (15 atoms, 60 k-points, further k-points of its own for the field's response): 26 s on 16 vCPUs (AMD EPYC).", "Our DFT code, r²SCAN DFPT Γ-point phonons with their ground state (15 atoms, 240 k-points): 39 s on 16 vCPUs (AMD EPYC).", "pydefect, finite-size charge corrections, 25 runs: 2 to 4 s each on 4 vCPUs, summing to 67 s.", "Its runs, timed or not, include those on the perfect crystal, and any on an element, but not those behind its hull of competing phases."]}}